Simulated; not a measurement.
{"material": "amorphous SiO₂/largely crystalline HfO₂ with an oxide layer of 50% Ca and 50% Sc", "family": "dipole layers between amorphous silica and largely crystalline hafnia", "design": {"dopant": "Sc", "codopant": "Ca", "share": 50}, "added_cations_1e14_per_cm2": {"Ca": 3.63, "Sc": 3.63}, "method": "Learned potentials made this structure. NEP89 quenched the two films, and PET-MAD relaxed them, and then, with every mass set to 25 u, melted the middle of the stack at 5000 K, held it at 3200 K for 4.5 ps, cooled it to 1400 K in 9 ps and then to 100 K, and relaxed it. r²SCAN at 500 eV (PAW, Γ point, dipole correction) then relaxed it for up to 12 steps, towards 0.12 eV/Å. Atoms tagged 0 stayed where the potentials put them, and those tagged 2 moved as one body. The undoped stacks' and crystalline oxides' values were calculated beforehand in the DFT code, with the same PAW files. A threshold shift is the vacuum step of a blank, which is the same stack with a layer of HfO₂, less this stack's.", "check_against_measurements": "This method missed its check: for six elements, differences between mean shifts were 0.32 V off, where 0.25 was allowed and predicting no change gives 0.44. That supports a large change's direction, and not its size. The other quantities are unchecked. No measured shift was compared for Ca. Measured with Sc alone, in other stacks: −0.05 V for a whole film of its oxide, with fixed charge taken out (Adachi et al., ECS Transactions 11(4), 157, 2007).", "limits": "There is no silicon channel, gate metal or fixed charge, and the layer was put at the interface by hand. The potentials have no explicit long-range electrostatics. PET-MAD's energies favour large dipoles more than r²SCAN's do, so it probably exaggerates differences between layers. The slab's free faces can set its gap. The melt's height is fixed by an assumed volume for each oxide, which the added thickness mostly repeats.", "note": "This is one small glass. Its step scatters from glass to glass by 0.6 to 1.2 V, depending on the layer, so only the mean of many is a prediction. A state's shares are as the DFT code divides it among the atoms, and another division would give other shares.", "zero_of_the_shifts": "The blank only adds HfO₂ to HfO₂, which should shift nothing, yet its vacuum step lies 0.26 ± 0.05 V from that of the stack with no layer, for an unknown cause. So the zero of these shifts is unsure by about that much, and those from the blank were mostly more negative than the measured ones.", "threshold_shift_of_all_cells_V": {"mean": -0.496, "standard_error": 0.076, "cells": 128, "mean_from_the_stack_with_no_layer": -0.231}, "r2SCAN": {"vacuum_step_hafnia_less_silica_eV": -1.062, "slab_gap_eV": 4.024, "highest_filled_state_shares": {"O": 0.92, "Si": 0.01, "Hf": 0.01, "Ca": 0.02, "Sc": 0.04}, "lowest_empty_state_shares": {"O": 0.39, "Si": 0.0, "Hf": 0.6, "Ca": 0.0, "Sc": 0.0}, "threshold_shift_V": -0.498, "largest_force_left_eV_per_angstrom": 0.3, "dopants": {"Ca": {"effective_coordination_number": 4.85, "oxygen_bond_angstrom": 2.339, "share_of_its_oxygens_on_Si": 0.35, "share_of_its_oxygens_on_Hf": 0.53}, "Sc": {"effective_coordination_number": 4.8, "oxygen_bond_angstrom": 2.104, "share_of_its_oxygens_on_Si": 0.33, "share_of_its_oxygens_on_Hf": 0.61}}, "Si_O_Si_bridges": 44, "oxygens_on_one_Si": 8, "O_O_bonds": 0}, "structure_from_the_learned_potentials": {"cell_angstrom": [10.5, 10.5, 29.0], "elements": "O O Si O O O O Si Si O O Si O O O Si O O Si Si Si O O Si O O O Si O O Si Si O O O O O Si Si O O O Si Si O O Si O O Si O O O O O O O O O Si O Si Si O O O O Si Si O O Si O Hf O Hf O Hf Hf O O Hf Hf O O O O Hf O O O O O O O Hf O Hf O Hf O Hf O O Hf O O Hf O O O Hf O Hf O O O O O Hf O O O Hf O O O O Hf Hf O Hf Hf Hf O O O Hf O O O O O Hf O Ca Ca Ca O O O O Sc O Sc O Sc O Ca O Sc O", "tags": "011101000101001110010010000011001100010010101110111010100001101011110111112211121121222211222112111112122111222222221111121112121221121222211222111111111111111111", "positions_angstrom": [[2.293, 9.936, 7.425], [7.995, 0.59, 9.958], [5.126, 7.29, 12.441], [2.637, 5.333, 11.388], [10.026, 10.475, 7.63], [9.458, 5.86, 12.107], [7.614, 9.796, 6.322], [3.198, 8.731, 6.831], [0.568, 2.601, 8.898], [4.487, 0.858, 12.781], [9.346, 1.275, 5.534], [5.757, 10.358, 12.406], [1.461, 1.271, 8.906], [9.196, 4.045, 5.665], [5.769, 3.24, 12.687], [6.691, 6.221, 10.002], [5.547, 6.081, 13.406], [6.15, 9.936, 8.477], [1.002, 10.329, 8.325], [7.182, 3.852, 12.067], [3.392, 6.002, 7.707], [3.493, 7.612, 7.984], [8.847, 6.958, 14.43], [0.441, 7.893, 6.031], [5.853, 1.203, 6.516], [0.282, 7.858, 7.672], [1.754, 5.787, 7.774], [6.083, 5.442, 6.973], [8.116, 7.011, 10.146], [5.585, 0.014, 10.805], [0.398, 6.431, 8.483], [9.341, 2.633, 6.454], [6.911, 4.768, 10.76], [3.769, 3.019, 10.967], [2.081, 8.043, 5.759], [0.166, 2.857, 7.356], [4.703, 9.292, 6.349], [2.983, 4.246, 10.154], [6.062, 10.117, 6.861], [10.09, 9.16, 5.449], [2.915, 5.302, 14.151], [6.029, 2.026, 8.976], [2.51, 6.187, 12.858], [9.2, 10.286, 6.225], [9.984, 0.585, 11.56], [1.559, 3.726, 9.567], [0.346, 9.725, 11.242], [9.614, 5.577, 7.887], [0.651, 7.166, 17.376], [4.294, 2.453, 12.426], [9.761, 2.551, 9.813], [6.267, 6.156, 8.416], [3.504, 7.479, 12.582], [4.55, 5.86, 6.506], [0.786, 9.492, 9.712], [10.116, 6.56, 5.519], [7.469, 5.895, 6.199], [5.995, 3.833, 6.977], [8.076, 2.392, 7.434], [6.433, 0.552, 9.581], [5.647, 8.784, 12.846], [9.087, 5.544, 6.31], [8.951, 1.571, 10.795], [3.85, 4.76, 8.677], [9.743, 8.505, 11.6], [1.232, 7.052, 13.421], [5.565, 6.995, 10.881], [9.502, 7.001, 10.992], [6.465, 2.39, 7.459], [7.846, 4.474, 13.427], [0.276, 6.624, 10.051], [9.076, 5.54, 13.671], [6.425, 4.7, 19.774], [8.282, 0.723, 19.298], [4.621, 0.561, 21.541], [8.113, 1.823, 23.12], [0.18, 8.909, 15.034], [1.064, 5.922, 19.371], [3.126, 3.583, 18.229], [6.359, 2.974, 23.549], [6.385, 7.258, 19.847], [1.949, 9.107, 14.155], [9.859, 4.409, 22.018], [10.075, 1.873, 19.372], [4.62, 5.811, 21.536], [9.866, 0.533, 23.494], [1.11, 0.566, 21.537], [4.615, 7.071, 23.117], [0.021, 2.4, 16.583], [2.642, 7.204, 19.23], [9.869, 8.224, 23.547], [8.116, 8.539, 21.734], [4.618, 8.538, 21.729], [6.349, 10.437, 19.499], [4.979, 2.453, 18.551], [4.614, 1.823, 23.12], [6.047, 3.692, 15.833], [4.66, 6.387, 19.401], [9.857, 9.85, 19.916], [6.385, 3.803, 17.829], [3.53, 2.934, 13.739], [1.111, 1.824, 23.119], [8.12, 7.619, 17.861], [1.11, 3.29, 21.727], [1.112, 7.074, 23.114], [2.854, 9.889, 19.919], [4.602, 5.01, 17.879], [9.739, 3.446, 18.105], [6.37, 0.533, 23.492], [4.613, 3.285, 21.725], [2.862, 5.781, 23.479], [9.866, 9.661, 22.021], [8.109, 5.817, 21.537], [2.862, 4.404, 22.015], [8.11, 3.29, 21.729], [1.105, 5.814, 21.534], [8.721, 10.222, 17.626], [2.861, 4.76, 19.932], [3.874, 10.398, 17.593], [9.826, 8.506, 18.243], [10.293, 4.918, 14.554], [2.863, 8.221, 23.545], [2.598, 1.928, 19.302], [4.424, 0.71, 19.369], [9.863, 4.609, 19.865], [6.364, 5.781, 23.493], [4.686, 7.842, 17.927], [6.363, 8.223, 23.551], [2.848, 8.555, 17.658], [6.369, 9.656, 22.023], [8.121, 0.566, 21.538], [1.144, 0.566, 19.473], [8.01, 6.191, 19.411], [6.362, 4.408, 22.02], [3.171, 2.87, 16.388], [9.861, 2.975, 23.547], [2.863, 0.532, 23.488], [8.115, 7.071, 23.121], [2.862, 2.973, 23.545], [1.017, 9.884, 17.814], [9.904, 7.155, 19.728], [1.115, 8.541, 21.723], [9.86, 5.782, 23.489], [2.866, 9.657, 22.02], [1.179, 4.431, 17.939], [6.385, 9.204, 17.34], [8.691, 9.306, 13.695], [1.511, 3.385, 14.975], [9.142, 0.635, 14.807], [8.115, 2.588, 11.724], [7.825, 2.35, 18.211], [7.132, 0.34, 13.0], [3.921, 1.047, 15.835], [1.536, 9.712, 12.28], [0.014, 0.456, 16.045], [2.808, 8.171, 15.72], [4.805, 4.515, 14.46], [2.051, 0.411, 15.056], [7.265, 1.766, 14.798], [5.737, 0.432, 15.727], [0.256, 6.862, 15.317], [8.212, 4.846, 17.77]]}, "structure_after_r2SCAN": {"cell_angstrom": [10.5, 10.5, 29.0], "elements": "O O Si O O O O Si Si O O Si O O O Si O O Si Si Si O O Si O O O Si O O Si Si O O O O O Si Si O O O Si Si O O Si O O Si O O O O O O O O O Si O Si Si O O O O Si Si O O Si O Hf O Hf O Hf Hf O O Hf Hf O O O O Hf O O O O O O O Hf O Hf O Hf O Hf O O Hf O O Hf O O O Hf O Hf O O O O O Hf O O O Hf O O O O Hf Hf O Hf Hf Hf O O O Hf O O O O O Hf O Ca Ca Ca O O O O Sc O Sc O Sc O Ca O Sc O", "tags": "011101000101001110010010000011001100010010101110111010100001101011110111112211121121222211222112111112122111222222221111121112121221121222211222111111111111111111", "positions_angstrom": [[2.293, 9.936, 7.425], [7.922, 0.628, 10.033], [5.072, 7.295, 12.466], [2.664, 5.322, 11.268], [10.026, 10.475, 7.63], [9.369, 5.881, 12.01], [7.614, 9.796, 6.322], [3.198, 8.731, 6.831], [0.568, 2.601, 8.898], [4.496, 0.96, 12.83], [9.346, 1.275, 5.534], [5.698, 10.376, 12.375], [1.461, 1.271, 8.906], [9.196, 4.045, 5.665], [5.932, 3.082, 12.329], [6.749, 6.252, 9.981], [5.33, 6.126, 13.525], [6.15, 9.936, 8.477], [1.002, 10.329, 8.325], [7.276, 3.89, 11.964], [3.392, 6.002, 7.707], [3.493, 7.612, 7.984], [8.895, 7.078, 14.289], [0.441, 7.893, 6.031], [5.853, 1.203, 6.516], [0.282, 7.858, 7.672], [1.754, 5.787, 7.774], [6.083, 5.442, 6.973], [8.143, 7.097, 10.053], [5.438, 0.046, 10.778], [0.398, 6.431, 8.483], [9.341, 2.633, 6.454], [7.04, 4.776, 10.636], [3.784, 2.977, 10.799], [2.081, 8.043, 5.759], [0.166, 2.857, 7.356], [4.703, 9.292, 6.349], [2.992, 4.221, 10.069], [6.062, 10.117, 6.861], [10.09, 9.16, 5.449], [2.517, 5.442, 14.042], [6.029, 2.026, 8.976], [2.399, 6.252, 12.628], [9.2, 10.286, 6.225], [10.037, 0.603, 11.462], [1.538, 3.733, 9.544], [0.355, 9.739, 11.133], [9.614, 5.577, 7.887], [0.691, 7.322, 17.018], [4.399, 2.544, 12.258], [9.728, 2.543, 9.75], [6.267, 6.156, 8.416], [3.448, 7.509, 12.418], [4.55, 5.86, 6.506], [0.759, 9.423, 9.623], [10.116, 6.56, 5.519], [7.469, 5.895, 6.199], [5.995, 3.833, 6.977], [8.076, 2.392, 7.434], [6.378, 0.555, 9.599], [5.509, 8.827, 12.873], [9.087, 5.544, 6.31], [8.961, 1.591, 10.791], [3.85, 4.76, 8.677], [9.742, 8.557, 11.53], [1.11, 7.182, 12.973], [5.661, 6.968, 10.961], [9.509, 7.047, 10.936], [6.465, 2.39, 7.459], [7.767, 4.58, 13.358], [0.307, 6.629, 10.047], [9.008, 5.635, 13.593], [6.299, 4.895, 19.196], [8.225, 0.875, 18.736], [4.558, 0.762, 20.968], [8.05, 2.024, 22.546], [0.255, 9.029, 14.678], [1.015, 6.142, 18.825], [3.043, 3.746, 17.729], [6.296, 3.175, 22.975], [6.338, 7.433, 19.243], [2.043, 9.199, 13.829], [9.797, 4.61, 21.444], [9.974, 2.075, 18.915], [4.558, 6.012, 20.962], [9.804, 0.734, 22.921], [1.047, 0.768, 20.963], [4.552, 7.272, 22.544], [0.179, 2.439, 16.264], [2.653, 7.389, 18.798], [9.806, 8.425, 22.974], [8.054, 8.74, 21.16], [4.555, 8.739, 21.155], [6.299, 10.601, 18.968], [4.915, 2.627, 18.063], [4.551, 2.024, 22.547], [5.942, 3.546, 15.408], [4.641, 6.51, 18.811], [9.793, 10.035, 19.35], [6.361, 3.901, 17.322], [3.61, 3.198, 13.462], [1.048, 2.025, 22.545], [8.101, 7.758, 17.299], [1.047, 3.492, 21.154], [1.05, 7.275, 22.54], [2.78, 10.074, 19.342], [4.552, 5.16, 17.146], [9.72, 3.607, 17.594], [6.307, 0.734, 22.918], [4.55, 3.486, 21.152], [2.8, 5.982, 22.906], [9.803, 9.862, 21.447], [8.046, 6.018, 20.963], [2.799, 4.605, 21.441], [8.048, 3.491, 21.156], [1.042, 6.015, 20.96], [8.681, 10.366, 17.076], [2.863, 4.961, 19.354], [3.869, 10.548, 17.043], [9.776, 8.671, 17.714], [10.237, 4.975, 14.424], [2.801, 8.422, 22.972], [2.537, 2.092, 18.742], [4.373, 0.863, 18.809], [9.81, 4.81, 19.294], [6.301, 5.983, 22.92], [4.627, 7.954, 17.355], [6.301, 8.424, 22.977], [2.803, 8.712, 17.238], [6.306, 9.858, 21.449], [8.058, 0.767, 20.965], [1.058, 0.783, 18.916], [7.969, 6.364, 18.836], [6.299, 4.609, 21.446], [3.162, 3.152, 15.86], [9.798, 3.176, 22.974], [2.801, 0.733, 22.914], [8.052, 7.272, 22.548], [2.8, 3.174, 22.972], [0.984, 10.024, 17.319], [9.827, 7.352, 19.219], [1.053, 8.742, 21.15], [9.797, 5.984, 22.916], [2.804, 9.858, 21.447], [1.133, 4.628, 17.42], [6.343, 9.294, 16.847], [8.716, 9.35, 13.558], [1.39, 3.381, 14.476], [9.292, 0.848, 14.343], [8.328, 2.676, 11.793], [7.807, 2.478, 17.612], [7.157, 0.294, 12.779], [4.088, 1.285, 15.289], [1.671, 9.814, 11.993], [0.136, 0.553, 15.581], [2.652, 8.05, 15.352], [4.42, 4.703, 14.747], [2.186, 0.501, 14.688], [7.37, 1.889, 14.407], [5.826, 0.499, 15.312], [0.533, 6.89, 14.967], [8.154, 4.981, 17.228]]}, "run_times": ["melt and quench of 2 cells with the learned potential PET-MAD, 64 runs (162 atoms): 2,606 to 8,072 s each on 4 vCPUs (AMD EPYC, Intel Xeon).", "r²SCAN relaxation, 128 runs (162 atoms): 84 to 991 s each on 16 vCPUs (AMD EPYC, Intel Xeon).", "HSE06 single point, 4 runs (162 atoms): 425 to 813 s each on 16 vCPUs (AMD EPYC, Intel Xeon)."]}